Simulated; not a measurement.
{"formula": "CaZnOS", "space_group": "P6_3mc", "property": "relaxed structure and ground state", "method": {"name": "HSEsol", "program": "dft", "in_general": "The crystal is relaxed with density functional theory in a plane-wave PAW code, using HSEsol, a hybrid of PBEsol with a quarter of exact exchange at short range, with spin. DFT starts from a learned potential's guess (PET-MAD or PET-OMat) where that lies near the starting structure, and from the starting structure too where the guess goes far. A few collinear magnetic orders are tried wherever a moment survives, and the relaxation keeps the starting symmetry unless such an order lowers it. All this is at 0 K, for perfectly ordered crystals, without zero-point energy, spin–orbit coupling, a Hubbard U or long-range dispersion forces. Here r²SCAN relaxes each crystal first and searches its magnetic orders. HSEsol then relaxes it again on a coarser k-mesh, and its energy is corrected to the usual mesh by the change that r²SCAN shows between the two. In HSE06, where we tested it, that leaves an error of about 2 meV per atom in an insulator, and up to 20 in a metal. Where both functionals give a crystal no moments and a gap of over 0.15 eV, and r²SCAN shows that the coarser mesh displaces its structure, that is corrected in the same way.", "caveats": ["HSEsol keeps HSE06's screening length, which HSE06's authors chose partly by its agreement with 13 solids' measured band gaps, and this crystal may have been among them."]}, "values": {"volume_Å3_per_atom": 16.91, "density_g_per_cm3": 3.77, "formation_energy_eV_per_atom": -2.031, "band_gap_eV": 3.99, "least_direct_gap_eV": 3.99, "magnetic_order": "none"}, "structure": {"cell": {"a": 3.726, "c": 11.256}, "sites": [["Ca", "2b", "1/3", "2/3", 0], ["Zn", "2a", 0, 0, 0.2289], ["O", "2a", 0, 0, 0.0614], ["S", "2b", "1/3", "2/3", 0.3116]], "relaxed_in": "HSEsol", "starting_structure": "a calculated one from the Materials Project", "before_relaxation": {"space_group": "P6_3mc", "cell": {"a": 3.779, "c": 11.515}, "sites": [["Ca", "2b", "1/3", "2/3", 0], ["Zn", "2a", 0, 0, 0.2287], ["O", "2a", 0, 0, 0.0609], ["S", "2b", "1/3", "2/3", 0.3107]]}}, "notes_on_the_results": {"notes": ["Relaxed CaZnOS: space group P6_3mc, 8 atoms in the primitive cell, 16.91 Å³ per atom, 3.77 g/cm³", "Neighbours: Ca has 3 O at 2.26 Å and 3 S at 3.02 Å [CaO₃S₃ octahedron, angles 76 to 111°; 1 more S at 3.51 Å]. Zn has 1 O at 1.88 Å and 3 S at 2.34 Å [ZnOS₃ tetrahedron, angles 105 to 113°]. O has 1 Zn at 1.88 Å and 3 Ca at 2.26 Å. S has 3 Zn at 2.34 Å and 3 Ca at 3.02 Å. The shortest Ca–Zn distance is 3.36 Å, Ca–Ca 3.73 Å and Zn–Zn 3.73 Å.", "Formation energy: −2.031 eV per atom, from fcc Ca (space group Fm-3m), hcp Zn (space group P6_3/mmc), O₂ molecules and orthorhombic S₈ (space group Fddd).", "Magnetism: no moments.", "r²SCAN had relaxed the crystal to 17.26 Å³ per atom.", "Band gap (HSEsol): 3.99 eV, direct, at Γ. On this structure r²SCAN's gap is 3.47 eV, and direct."]}, "run_times": {"this_calculation": ["r²SCAN single point, 4 runs (8 atoms): from 4 s (32 k-points) to 9 s (400 k-points) on 4 vCPUs (AMD EPYC), summing to 29 s.", "r²SCAN relaxation (8 atoms, 72 k-points, 5 steps): 8 s on 4 vCPUs (AMD EPYC).", "HSEsol relaxation (8 atoms, 32 k-points, 5 steps): 33 s on 16 vCPUs (AMD EPYC).", "r²SCAN single point with band energies, 2 runs (8 atoms, 72 k-points): 6 s (bands at 3 k-points) and 14 s (bands at 63 k-points) on 4 vCPUs.", "HSEsol single point (8 atoms, 50 k-points): 15 s on 16 vCPUs (AMD EPYC).", "Together these used 17 vCPU-minutes."]}}